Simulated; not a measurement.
{"formula": "Au5In3", "space_group": "Cmmm", "property": "relaxed structure and formation energy", "method": {"name": "r²SCAN", "program": "dft", "known_error": "On alloys and other crystals with few anions or none in our tests, it missed measured formation enthalpies by 0.05 eV per atom and volumes by 1.5% on average. Its competing phases and elements may have used any of our builds. Put on one zero, their energies agreed within 0.13 meV per atom in nine of ten, but about one magnetic run in fifty ended in another state."}, "notes": ["DFT took every step of the relaxation. No distortion of lower symmetry was looked for, except any that an order of spins or orbitals brings, so the crystal may be unstable against one.", "The values with spin–orbit coupling rest on a further run, with no atom moved. All the others leave it out.", "The hull is built from a list of measured and predicted phases of these elements, in the same method. Most of those were relaxed by a learned potential and then loosely by DFT, which in a few left the potential's cell as it was.", "In our tests the cohesive energies of 22 transition metals missed by 0.4 eV per atom on average, and a compound carries its elements' errors in proportion.", "The states at the Fermi level are averaged over about 0.1 eV.", "A label such as Au1 counts that element's sites, in the structure's order.", "The formation energy is relative to fcc Au and tetragonal In."], "values": {"formation_energy_eV_per_atom": -0.108, "energy_above_hull_meV_per_atom": 103, "cohesive_energy_eV_per_atom": 3.15, "band_gap_eV": 0.0, "states_at_fermi_level_per_eV_per_atom": 0.35, "unenhanced_sommerfeld_coefficient_mJ_per_K2_per_mol_of_atoms": 0.83, "density_g_per_cm3": 14.29, "volume_Å3_per_atom": 19.31, "magnetic_order": "none", "formation_energy_with_spin_orbit_eV_per_atom": -0.104, "band_gap_with_spin_orbit_eV": 0.0, "states_at_fermi_level_with_spin_orbit_per_eV_per_atom": 0.35, "dimensions_of_bonding": 3, "is_polar": false, "nearest_neighbours_Å": {"Au–In": 2.82, "Au–Au": 2.94}, "neighbours": {"Au1": "8 Au (4 at 2.94 and 4 at 3.11 Å) and 4 In at 3.00 Å [cuboctahedron]", "Au2": "6 Au (2 at 2.94 and 4 at 3.19 Å) and 6 In (2 at 2.94 and 4 at 2.97 Å) [cuboctahedron]", "Au3": "6 In (2 at 2.82, 2 at 2.89 and 2 at 3.03 Å) and 7 Au (2 at 3.11, 4 at 3.19 and 1 at 3.35 Å)", "In1": "8 Au (4 at 2.82 and 4 at 2.94 Å) and 4 In at 3.39 Å", "In2": "10 Au at 2.89 to 3.03 Å and 2 In at 3.39 Å"}, "lowest_mixture_of_other_formulas": [{"formula": "AuIn", "space_group": "Cmcm", "share_of_atoms": 0.536, "formation_energy_eV_per_atom": -0.28, "structure_is_from": "our own calculations"}, {"formula": "Au10In3", "space_group": "P6_3/m", "share_of_atoms": 0.464, "formation_energy_eV_per_atom": -0.131, "structure_is_from": "the Materials Project"}], "energy_above_that_mixture_meV_per_atom": 103, "lower_form_from_a_second_start": {"space_group": "Cmmm", "cell": {"a": 7.187, "b": 8.564, "c": 5.173}, "sites": [["Au", "2a", 0, 0, 0], ["Au", "4e", 0.25, 0.25, 0], ["Au", "4h", 0.3031, 0, 0.5], ["In", "2b", 0.5, 0, 0], ["In", "4j", 0, 0.2037, 0.5]]}}, "structure": {"cell": {"a": 7.604, "b": 8.953, "c": 4.537}, "sites": [["Au", "2a", 0, 0, 0], ["Au", "4e", 0.25, 0.25, 0], ["Au", "4h", 0.2795, 0, 0.5], ["In", "2b", 0.5, 0, 0], ["In", "4j", 0, 0.2187, 0.5]], "relaxed_in": "r²SCAN", "before_relaxation": {"source": "a calculated one from the Alexandria database", "space_group": "Cmmm", "cell": {"a": 7.787, "b": 8.989, "c": 4.564}, "sites": [["Au", "2a", 0, 0, 0], ["Au", "4e", 0.25, 0.25, 0], ["Au", "4h", 0.2779, 0, 0.5], ["In", "2b", 0.5, 0, 0], ["In", "4j", 0, 0.2197, 0.5]]}}, "notes_on_the_results": {"notes": ["Started from a learned potential's guess instead, DFT relaxes the crystal into another form, with space group Cmmm and 19.90 Å³ per atom, which is 8 meV per atom lower.", "Neighbours in that form: Au1 has 8 Au (4 at 2.80 and 4 at 3.38 Å) and 4 In at 3.12 Å. Au2 has 6 In (2 at 2.80 and 4 at 3.17 Å) and 6 Au (2 at 2.80 and 4 at 3.38 Å). Au3 has 6 In (2 at 2.79, 2 at 2.91 and 2 at 2.95 Å) and 7 Au (1 at 2.83 and 6 at 3.38 Å). In1 has 8 Au (4 at 2.80 and 4 at 2.95 Å) [distorted cube]. In2 has 10 Au at 2.79 to 3.17 Å. The shortest In–In distance is 3.49 Å.", "The other values and the later notes are of the crystal, and not of that form.", "Another structure of this formula, one from Alexandria in space group Cmcm, lies 69 meV per atom below the crystal. That structure has a formation energy of −0.177 eV per atom and 20.4 Å³ per atom, and is listed with 16 atoms in its primitive cell. On its own mesh of k-points, that structure's gap is zero in r²SCAN.", "No lower state came from starting with parallel spins."]}, "run_times": {"relaxation_and_ground_state": ["The learned potential PET-MAD, first guess at the structure, which DFT may not use (8 atoms): 11 s on 4 vCPUs (Intel Xeon).", "r²SCAN single point, 10 runs (8 atoms): from 9 s (200 k-points, light settings) to 24 s (200 k-points, spin-polarised, light settings) on 4 vCPUs (Intel Xeon), summing to 2.8 min.", "r²SCAN relaxation, 5 runs (8 atoms): from 7 s (576 k-points, 5 steps) to 27 s (588 k-points, 9 steps) on 16 vCPUs, summing to 65 s.", "r²SCAN relaxation (8 atoms, 90 k-points, 4 steps): 19 s on 4 vCPUs (Intel Xeon).", "r²SCAN single point with band energies (8 atoms, 288 k-points, bands at 247 k-points): 17 s on 16 vCPUs (Intel Xeon).", "r²SCAN single point with density of states (8 atoms, 128 k-points, 1,024-point k-mesh for the density of states): 20 s on 4 vCPUs (Intel Xeon).", "r²SCAN+SOC single point with density of states (8 atoms, 128 k-points, 1,024-point k-mesh for the density of states): 34 s on 16 vCPUs (Intel Xeon).", "Together these used 45 vCPU-minutes."]}}